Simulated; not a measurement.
{"formula": "FrAuNpTe3", "space_group": "Cmcm", "property": "electric field gradients and quadrupole couplings", "method": {"name": "r²SCAN+rVV10", "program": "dft", "known_error": "These runs use the DFT code's usual PAW data, as the ground state did."}, "notes": ["The gradients are for atoms at rest. Vzz is the tensor's principal value of largest size. A coupling is the size of eQVzz/h, for the isotope's tabulated quadrupole moment Q (Stone, IAEA, INDC(NDS)-0833, 2021). A site's number counts its element's sites in the structure's order.", "Spin–orbit coupling is left out, which can move the gradients at and beside Au, Np and Te. In our tests it moved some heavy elements' by next to nothing, and Bi's in Bi₂Se₃ by over half.", "We haven't compared a gradient at Fr with measurement, so the known error doesn't cover it.", "The gradients are those of the magnetic state, whose order, uneven filling of the orbitals or slight distortion can give a site a gradient or an asymmetry that the structure's symmetry forbids. Where it makes a site's atoms differ, the largest is given. An NQR line leaves out the hyperfine field of that order, which would split it.", "The remaining notes are on the crystal's structure and ground state.", "Nearly all the compounds of Fr from which the hull is built are copies of like elements' compounds, so a missing competing phase is likelier than usual.", "A partly filled 5f shell has several states in r²SCAN, and a calculation can end in one that is up to 0.1 eV per atom above the lowest, with another gap and another ranking of the magnetic orders.", "The ground state's moments on neptunium are the spins alone, without the orbital moments that spin–orbit coupling brings. The real moments on neptunium, and their order, may be quite different, or they may vanish.", "With moments on an open 5f shell, the gap in r²SCAN+rVV10 was typically one to two thirds of HSE06's in our tests, both without spin–orbit coupling, which may narrow them.", "r²SCAN+rVV10 can choose the wrong magnetic order, or give one to a crystal that really has none."], "caution": "The crystal's structure or ground state is in some doubt; see the notes after the results.", "values": {"sites": {"Fr": {"Vzz_1e21_V_per_m2": 11.6, "asymmetry": 0.39}, "Au": {"Vzz_1e21_V_per_m2": -5.23, "asymmetry": 0.23, "Vzz_axis": "along c", "isotope": "197Au", "quadrupole_coupling_size_MHz": 69.2, "highest_NQR_line_MHz": 34.9}, "Np": {"Vzz_1e21_V_per_m2": null}, "Te1": {"Vzz_1e21_V_per_m2": 20.7, "asymmetry": 0.65}, "Te2": {"Vzz_1e21_V_per_m2": 25.3, "asymmetry": 0.15}}}, "structure": {"cell": {"a": 4.414, "b": 17.074, "c": 11.415}, "sites": [["Fr", "4c", 0, 0.251, 0.25], ["Au", "4c", 0, 0.5379, 0.25], ["Np", "4a", 0, 0, 0], ["Te", "4c", 0, 0.938, 0.25], ["Te", "8f", 0, 0.3776, 0.5462]], "relaxed_in": "r²SCAN+rVV10", "starting_structure": "a guess, made by putting other elements into another crystal's structure, with its cell estimated from like compounds, by learned potentials and a fit to DFT's volumes"}, "ground_state": {"method": "r²SCAN+rVV10", "program": "dft", "energy_above_hull_meV_per_atom": 0, "magnetic_order": "antiferromagnetic"}, "notes_on_the_results": {"notes": ["In 10²¹ V/m², Vzz comes out as +8.0 (asymmetry 0.77) at Np. That isn't given as a value, since the f shell may be partly filled, and this calculation can't be relied on for which of its orbitals are filled.", "By Löwdin's projections in the DFT code, Au's d orbitals hold 9.72 electrons, and dxy + dx²−y² − (dxz + dyz)/2 − dz² is +0.05, with z along the axis of Vzz. These counts move charge from anions to cations, so they compare only between sites with like neighbours, and to about 0.03 electron. A positive imbalance makes Vzz more positive, but uneven p orbitals, which aren't counted, often outweigh it.", "The gradient at Au is less sure than the known error says. Those of linear gold(I) were 11 to 38% too small, and those of square-planar gold(III) up to 1.9 mm/s off, most of all where the measured one is near zero.", "The remaining notes are on the crystal's structure and ground state.", "The ground state's band edges weren't searched for again with spin–orbit coupling, so its gap with that may be too wide."]}, "run_times": {"this_property": ["r²SCAN+rVV10 single point with electric field gradients (24 atoms, 96 k-points, spin-polarised): 9.4 min on 16 vCPUs (Intel Xeon).", "r²SCAN+rVV10 single point, with its SCF unconverged (24 atoms, 96 k-points, spin-polarised): 14 min on 16 vCPUs (Intel Xeon).", "r²SCAN+rVV10 single point (24 atoms, 96 k-points, spin-polarised): 16 min on 32 vCPUs (Intel Xeon).", "Together these used 15 vCPU-hours."]}}